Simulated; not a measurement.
{"film": "WSi2", "face": "tetragonal WSi₂(112)", "precursor": "WO2Cl2", "co_reactants": ["SiH4", "H2"], "about": "A calculated cycle of thermal atomic layer deposition (ALD), in growth on one face of the film itself, so it says nothing of nucleation on another material. Its values are calculated, and use a measurement only where they say so. The precursor and the process may never have been tried, and volatility wasn't calculated. * marks an adsorbed species, (g) a gas and (s) a solid. Formulas show which atoms are joined, and no multiple bonds.", "caveat": "In rev-vdW-DF2's tests of this slab with Cl, CO and an adatom, a finer k-mesh than the energies' moved an energy of adsorption by up to 0.005 eV (0.3%), a wider cell (where the site was the same) by 0.04 eV (2.4%), and more held layers by 0.09 eV (5.5%), where the percentages are of those energies' mean size. Its outer atoms shift off their symmetric places, in patterns that lie within 0.02 eV a cell of one another. The film is taken to be this form of the crystal, though it may grow in another, or be amorphous.", "series": ["Thermal ALD on tetragonal WSi₂(112) with SiH4 and then H2, in which the metal's precursor changes", "Thermal ALD on tetragonal WSi₂(112) from WO2Cl2, in which the co-reactant changes", "Thermal ALD from WO2Cl2 and SiH4 and then H2, in which the film or its face changes"], "conditions": "WO2Cl2 at 10 Pa for 2 s, then SiH4 at 100 Pa for 10 s, then H2 at 100 Pa for 10 s, each followed by 5 s in vacuum.", "method": {"slab": "The slab was cut from the crystal at rev-vdW-DF2's lattice (a = 3.226, c = 7.858 Å), and is 8.4 Å thick, with its lowest 57% of atoms held and Si outermost. In rev-vdW-DF2 it had the lowest surface energy of 19 endings of 9 low-index faces that aren't polar, each in its smallest cell, at chemical potentials midway between those of the film's equilibria with its two neighbouring solids.", "dft": "Plane-wave PAW DFT in our DFT code. Each adsorbed fragment and each step was calculated alone on a slab about 11 to 14 Å wide. Learned potentials proposed poses and paths, and rev-vdW-DF2 gave the structures and the adsorbates' harmonic vibrations. r²SCAN+rVV10, optB88-vdW and RPBE are single points on those. optB88-vdW is close kin to rev-vdW-DF2, so their agreement shows little. RPBE has no dispersion, and can leave a molecule unbound on those structures, which acts as a false barrier to its landing, so its kinetics means little for bulky precursors.", "network": "The steps were listed by rule: the loss of each ligand, the scissions of small fragments, chosen transfers of H and of ligands, and the ways to volatile products. A step outside that list may be faster. A metal complex or silane that any of our cycles doses is taken only in the pose in which it lands, even where a step makes it on the face. Some have a form that is lower by 0.2 to about 2 eV, so such a step can be far too slow.", "rates": "Harmonic transition-state theory, on the adsorbates' own modes less a saddle's lowest, with those under 50 cm⁻¹ raised to that, and ideal gases with their full entropy. There's no tunnelling, and equivalent paths count once. Diffusion and a molecule's landing in its adsorbed state are assumed to have no barrier. An atom joins or leaves a solid, with no barrier, as a bare adatom. On a flat face a lone one usually lies well above the solid, so the last ligand may leave more easily at a real step or island. A metal atom can also do so with one of the face's O, as at a kink, and in a further run with one halogen. Either can give etching, which may or may not be real. Where DFT's layers of a compound film's own elements, or of Al or Zn, gather into islands, atoms also pass straight between those and the solids, which can speed etching as well as growth, though a step's values are a lone adatom's. Other atoms first have to leave theirs.", "simulation": "Our own mean-field rate equations, with 15 sites a nm² and nothing fitted to measurements, ran from the clean face for up to 100 cycles. Residues can go on building up for thousands, so even a growth that isn't marked as still changing may later fall, or stop. By-products never return, one with a metal, Si or B but no C or H leaves no faster than its vapour pressure in that functional allows (where it isn't also a reactant, and the calculated solids and 100 Pa of O2 can make it up; RPBE's is often many powers of ten above the others', and can give false etching), and the face keeps its structure. In a cycle, residues stay on top and block the face, and a solid that their chemical potentials favour is only noted. The precursor was also run by itself, on the steps that all its cycles on this face share, and once more with its metal's carbides, nitrides, oxides and phosphides free to grow and one atomic layer of the film within reach. Any carbon of its own can also become graphite, with no barrier, in a third such run, and in no other. In those three its own O, and its N except on a nitride, are crowded as its other fragments are. No other solid has a surface of its own, so the model can miss the growth of an oxide that ends a real window. The cycles ended sooner only where they repeated exactly, or were very slow to integrate. Any others are marked as still changing if their deposit varied by over 5% plus 0.005 atoms a nm² in the last 30, unless they swing. A swing's mean can depend on the time steps. The metal and each calculated compound of the film's two elements can grow, with no barrier to nucleation or to mixing, though a bare metal atom reaches a compound only through its pure solid, and one atomic layer of the earlier film can react in each cycle, or in the whole of a reactant's run by itself. Many windows rest on that depth. Si or B that nothing takes up stays adsorbed, so its dose limits itself by assumption. Bare foreign adatoms that are under 1e-20 a site name no solid, unless the face also holds islands of them, or bare carbon chains.", "crowding": "A fragment's binding weakens as in DFT's layers of it, or of one with the same two or more atoms other than H, and steeply beyond the densest, which a small cell can make too sharp for a large ligand. Any other, and NH3, is raised by the layer's spreading pressure times its van der Waals footprint, and if it's volatile by at most its binding. Any attraction in DFT's layers is left out, unless single atoms gather into islands. A gas with a calculated vapour pressure counts as volatile above 1e-4 Pa, a sharp switch that can itself start or stop the growth. Only this cycle's own layers lend their curves, so another cycle on this face may crowd the same fragment differently. A molecule that may lie on top of the layer takes almost no room, so one that evaporates slowly can pile up past a layer. A metal complex's saddle is raised as its reactants are, and any other by the mean of its two sides. There are no hydrogen bonds between unlike species, so NH3 and H2O are hindered too much. In 5678 of our rev-vdW-DF2 calculations of a fragment or a saddle in a layer of another, made after this rule was chosen, the mean rise was 0.52 eV, and 0.80 eV by this rule, whose mean error was 0.50 eV (77% of the rises' mean size). 40% of those layers were of O, CO, Cl or F, and 75% on pure metals. A full layer can jam, since a step's products need their whole size in it, which can give a false lack of growth. Growth can be very sensitive to those sizes: making one residue 7% smaller cut one cycle's a hundredfold, and giving fragments that differ only in H their own sizes, in place of one, moved some onsets by over 200 K, in several functionals alike. The model also assumes that H crowds only H, that bare metal atoms crowd only each other, that a co-reactant's own O, N, halogen, Si, B, Al or Zn species crowd only each other (but for O beside a halide or oxide precursor), and that all the rest crowd each other. In DFT's layers those groups do crowd each other. The assumption stands in for a real layer's defects and for reactions on top of it, so the groups' amounts can add up to more than a real face holds. One further run has a single group."}, "checks_against_measurements": ["This model missed our pass mark against published processes (70% of each outcome right, and temperatures within 50 K, better than guessing their median and 75% in order). So did an earlier version, whose cases guided its changes. It ran at its own doses, on flat faces, and is fitted to no case, but wasn't built blind to any. Growth counted, self-limited or not, at any temperature that the paper tried, unless one foreign solid stayed favoured. The figures are rev-vdW-DF2's. Its new cases are too few for a pass. Of 6 processes that grew the metal, it grew it in 3, but all of those are just old cases with one more dose. In 6 that grew an oxide or a nitride, it grew no metal, but nothing else either. For 7 precursors, its temperatures of decomposition were a mean 219 K from the published ones (42% of the absolute temperature; +162 K with its sign), or 120 K (23%; +40 K) if their carbon can become graphite, against 85 K for guessing their median. Many of the published ones are only upper bounds, and one is disputed. On the old cases, which are no test of the changes, it grew the metal in 19 of the 24 that did (RPBE in 4, and rev-vdW-DF2 in 2 if every adsorbate crowds every other), and wrongly in 3 of the 11 that didn't. It was off by 78 K (16%; +58 K) in 18 lowest reported temperatures of growth, against 47 K for guessing, and by 267 K (50%; +255 K) in 8 of decomposition, or 126 K (24%; +37 K) with graphite, against 86 K. Temperatures outside 50 to 650 °C count as those ends, and without graphite 9 of the 15 precursors didn't decompose below 650 °C. Most of the processes that grew the metal burn the ligands of Ru, Rh or Ir, and none confirms the model's growth from a chloride, or of a silicide or an aluminide.", "Against the tabulated enthalpies of 26 whole reactions of 12 precursors (halides, carbonyls and RuO₄), for each molecule of precursor, the mean absolute error was 1.57 eV (47% of the mean size) in rev-vdW-DF2, 1.59 (47%) in r²SCAN+rVV10, 1.94 (57%) in optB88-vdW and 1.76 (52%) in RPBE. Every one was too far uphill in every method, so the methods' spread doesn't show this error. VASP repeated three of them in all but RPBE, and was a further 0.05 to 0.36 eV uphill (2% to 13% of the error). In rev-vdW-DF2, 93 differences between them of over 0.3 eV (5.1 on average) were 15% off, and 95% had the right sign. So rev-vdW-DF2 missed our pass mark (0.5 eV and 15%). For 3 that burn two precursors' ligands, the mean absolute error was 5.53 eV (8.9% of the mean size) in rev-vdW-DF2, 4.46 (7.1%) in r²SCAN+rVV10, 5.67 (9.1%) in optB88-vdW and 4.88 (7.8%) in RPBE. So rev-vdW-DF2 missed our pass mark (the same).", "Against 15 barriers of small molecules on Ru, Rh, Ir and NiAl, derived from measurements (three are those of functionals that match molecular beams, one of them RPBE), the mean absolute error was 0.41 eV (46% of the mean size) in rev-vdW-DF2, 0.50 (55%) in r²SCAN+rVV10, 0.35 (39%) in optB88-vdW and 0.16 (18%) in RPBE. On average rev-vdW-DF2 put the 7 from the gas 0.56 eV (77%) too low, the 5 splittings on the surface 0.29 eV (31%) too low and the 3 recombinations 0.28 eV (22%) too high. In rev-vdW-DF2, 29 differences between them of over 0.2 eV (0.87 on average) were 58% off, and 86% had the right sign. So rev-vdW-DF2 missed our pass mark (0.2 eV and 25%, with differences under 50% off and 85% right in sign). RPBE met it. Trends between faces are barely tested. No measured case had a halogen, a precursor or a large ligand, or was on Mo or a silicide.", "Against 9 binding energies of H, O and small molecules on Ru, Rh and Ir, derived from measurements, the mean absolute error was 0.33 eV (29% of the mean size) in rev-vdW-DF2, 0.49 (43%) in r²SCAN+rVV10, 0.33 (29%) in optB88-vdW and 0.29 (25%) in RPBE. In rev-vdW-DF2, all of them were too strong. RPBE's error is mostly that of NH₃ and two alkanes, which it binds too weakly or not at all. In rev-vdW-DF2, 7 differences between them of over 0.2 eV (0.61 on average) were 25% off, and 100% had the right sign. So rev-vdW-DF2 missed our pass mark (0.2 eV and 25%, with differences under 50% off and 85% right in sign). Trends between faces are barely tested. No measured case had a halogen, a precursor or a large ligand, or was on Mo or a compound."], "this_network": {"fragments": 45, "steps": {"with a saddle": 67, "with no saddle on their lowest proposed path": 3, "with an estimated top": 1, "dropped, since a fragment of theirs falls apart by itself": 2}, "layers": 9}, "how_steps_are_given": "Each functional's list is the reaction energy and the barrier (electronic, in eV), and log10 of the rate constant per second at 200, 300 and 400 °C. All are for the bare face, and count from reactants that lie apart, so crowding changes them. A rate is the constant times each reactant's coverage, and a landing's is for one site at its dose's pressure. The bonds and the prefactor are rev-vdW-DF2's, and the prefactor goes with the electronic barrier at 300 °C. The lists of fastest steps rank only scissions, chosen transfers and desorption, and not additions or most other reverse steps, which may be faster.", "cycle": {"simulation": "rev-vdW-DF2's at 575 °C", "outcome": "self-limited growth, with solid SiO2 favoured", "its last cycle's balance for each W atom, to two figures, without traces but with side reactions, which an endless supply of gas can make huge": "WO2Cl2(g) + 5 SiH4(g) → WSi2(s) + SiCl2(g) + 2 SiO(g) + 9.9 H2(g)", "route": "One closed route along that cycle's net flows, for one unit of WSi2. Others run beside it, so its net reaction needn't be the balance. On balance this route takes up no H2.", "net": {"reaction": "WO2Cl2(g) + 5 SiH4(g) → WSi2(s) + SiCl2(g) + 2 SiO(g) + 10 H2(g)", "electronic energy, and free energy at 200, 300 and 400 °C with each gas at 1 bar, in eV": {"rev-vdW-DF2": [1.85, -2.41, -3.21, -4.04], "r²SCAN+rVV10": [2.8, -1.46, -2.26, -3.08], "optB88-vdW": [2.42, -1.83, -2.64, -3.46], "RPBE": [2.7, -1.56, -2.36, -3.18]}, "agreement": "The functionals agree on the sign at 300 °C, where they differ by up to 0.95 eV, or 36% of its mean size.", "by_other_methods": {"about": "Enthalpy at 298 K, partly from measurement. The gases and the solid's free atoms are in each method, in Gaussians, with rev-vdW-DF2's vibrations. The atoms condense by their elements' measured enthalpies of sublimation (CRC Handbook, 2000), and a compound forms from its elements in rev-vdW-DF2. It has no spin–orbit coupling, whose lowering of a heavy atom would put deposition further downhill. No rate or simulation uses it. Against the tabulated enthalpies of 12 reductions of gaseous halides and oxides by H₂, the mean absolute error was 0.46 eV (20% of the mean size) in ωB97M-V, 0.55 (23%) in ωB97M(2) and 0.35 (15%) in CCSD(T). So ωB97M-V missed our pass mark (0.5 eV and 15%). On the 26 reactions by which the slabs' methods were checked, the mean absolute error was 0.72 eV (21% of the mean size) in ωB97M-V, 0.85 (25%) in ωB97M(2) and 0.32 (9.4%) in CCSD(T). On the 3 that burn ligands, the mean absolute error was 1.68 eV (2.7% of the mean size) in ωB97M-V, 1.68 (2.7%) in ωB97M(2) and 0.32 (2.1%) in CCSD(T) (on the 1 that gave a value). No scored case had Rh or Ir.", "enthalpy_at_25_°C_eV": {"CCSD(T)": 1.37, "ωB97M-V": 0.9, "ωB97M(2)": 1.87}}}, "doses": [{"dose": "WO2Cl2", "sum": "WO2Cl2(g) + 3 Si* → WSi2(s) + SiCl2(g) + 2 O*", "steps": [{"step": "WO2Cl2(g) → WO2Cl2*", "rev-vdW-DF2": [-2.94, 0.0, 3.7, 3.6, 3.6], "r²SCAN+rVV10": [-3.32, 0.0, 3.7, 3.6, 3.6], "optB88-vdW": [-2.98, 0.0, 3.7, 3.6, 3.6], "RPBE": [-1.45, 0.0, 3.7, 3.6, 3.6]}, {"step": "WO2Cl2* + Si* → WO2Cl* + SiCl*", "rev-vdW-DF2": [-0.27, 0.75, 4.9, 6.3, 7.3], "r²SCAN+rVV10": [-0.47, 0.77, 4.7, 6.1, 7.1], "optB88-vdW": [0.77, 4.8, 6.2, 7.2], "RPBE": [-0.48, 0.7, 5.4, 6.7, 7.6], "bonds_at_the_saddle": "W–Cl 2.54 Å, Cl–Si 2.62 Å", "log10_prefactor": 12.9}, {"step": "WO2Cl* → WO2* + Cl*", "rev-vdW-DF2": [-0.09, 0.35, 8.5, 9.1, 9.6], "r²SCAN+rVV10": [-0.09, 0.41, 7.8, 8.6, 9.1], "optB88-vdW": [-0.08, 0.27, 9.3, 9.8, 10.1], "RPBE": [-0.17, 0.43, 7.6, 8.4, 9.0], "bonds_at_the_saddle": "W–Cl 2.66 Å", "log10_prefactor": 12.2}, {"step": "WO2* → WO* + O*", "rev-vdW-DF2": [0.23, 1.4, -1.3, 1.3, 3.2], "r²SCAN+rVV10": [0.24, 1.59, -3.3, -0.4, 1.7], "optB88-vdW": [0.2, 1.37, -1.0, 1.6, 3.3], "RPBE": [0.11, 1.36, -0.9, 1.6, 3.4], "bonds_at_the_saddle": "W–O 2.54 Å", "log10_prefactor": 13.6}, {"step": "SiCl* + Cl* → SiCl2*", "rev-vdW-DF2": [0.55, 6.5, 7.6, 8.3], "r²SCAN+rVV10": [0.29, 0.65, 5.5, 6.7, 7.5], "optB88-vdW": [0.25, 0.57, 6.3, 7.4, 8.1], "RPBE": [0.37, 0.7, 5.0, 6.3, 7.2], "bonds_at_the_saddle": "Cl–Si 2.30 Å", "log10_prefactor": 12.4}, {"step": "SiCl2* → SiCl2(g)", "rev-vdW-DF2": [2.21, 2.21, -5.4, -1.5, 1.2], "r²SCAN+rVV10": [2.61, 2.61, -9.7, -5.1, -1.8], "optB88-vdW": [2.17, 2.17, -5.0, -1.2, 1.4], "RPBE": [1.48, 1.48, 2.4, 4.9, 6.7], "log10_prefactor": 17.9}, {"step": "WO* → W(s) + O*, as at a kink, with no saddle by assumption", "reaction_energy_eV": {"rev-vdW-DF2": -0.54, "r²SCAN+rVV10": -0.7, "optB88-vdW": -0.56, "RPBE": -0.1}}, {"step": "1/2 W(s) + Si* → 1/2 WSi2(s)", "times": "2", "reaction_energy_eV": {"rev-vdW-DF2": -0.52, "r²SCAN+rVV10": -0.62, "optB88-vdW": -0.48, "RPBE": -0.51}}]}, {"dose": "SiH4", "sum": "5 SiH4(g) + 2 O* → 2 SiO(g) + 10 H2(g) + 3 Si*", "steps": [{"step": "SiH4(g) → SiH4*", "times": "5", "rev-vdW-DF2": [-0.23, 0.0, 5.2, 5.1, 5.1], "r²SCAN+rVV10": [-0.23, 0.0, 5.2, 5.1, 5.1], "optB88-vdW": [-0.28, 0.0, 5.2, 5.1, 5.1], "RPBE": [0.1, 0.1, 3.1, 3.6, 3.9]}, {"step": "SiH4* → SiH3* + H*", "times": "5", "rev-vdW-DF2": [-1.17, 0.45, 6.5, 7.3, 7.8], "r²SCAN+rVV10": [-1.36, 0.38, 7.4, 8.0, 8.4], "optB88-vdW": [-1.15, 0.55, 5.5, 6.4, 7.1], "RPBE": [-1.18, 0.59, 5.0, 6.1, 6.8], "bonds_at_the_saddle": "Si–H 1.80 Å", "log10_prefactor": 11.3}, {"step": "SiH3* → SiH2* + H*", "times": "5", "note": "Its lowest proposed path had no saddle. Any further barrier is the height of a pose on that path over the lowest one.", "rev-vdW-DF2": [-0.42, 9.0, 9.4, 9.7], "r²SCAN+rVV10": [-0.56, 0.19, 9.8, 10.0, 10.2], "optB88-vdW": [-0.34, 0.38, 7.6, 8.3, 8.7], "RPBE": [0.48, 6.6, 7.5, 8.0], "log10_prefactor": 11.7}, {"step": "SiH2* → SiH* + H*", "times": "5", "rev-vdW-DF2": [-0.21, 0.56, 7.1, 8.1, 8.8], "r²SCAN+rVV10": [-0.27, 0.63, 6.3, 7.4, 8.2], "optB88-vdW": [-0.2, 0.6, 6.6, 7.7, 8.4], "RPBE": [-0.22, 0.63, 6.4, 7.5, 8.2], "bonds_at_the_saddle": "Si–H 2.01 Å", "log10_prefactor": 13.0}, {"step": "SiH* → Si* + H*", "times": "5", "rev-vdW-DF2": [-0.42, 0.31, 10.1, 10.7, 11.0], "r²SCAN+rVV10": [-0.38, 0.47, 8.4, 9.3, 9.8], "optB88-vdW": [-0.35, 0.35, 9.7, 10.3, 10.7], "RPBE": [-0.48, 0.28, 10.4, 10.9, 11.2], "bonds_at_the_saddle": "Si–H 2.09 Å", "log10_prefactor": 13.4}, {"step": "Si* + O* → SiO*", "times": "2", "rev-vdW-DF2": [-0.03, 0.36, 9.0, 9.6, 10.1], "r²SCAN+rVV10": [0.07, 0.41, 8.4, 9.2, 9.7], "optB88-vdW": [-0.04, 0.38, 8.8, 9.5, 10.0], "RPBE": [-0.12, 0.35, 9.1, 9.7, 10.2], "bonds_at_the_saddle": "O–Si 2.49 Å", "log10_prefactor": 12.8}, {"step": "SiO* → SiO(g)", "times": "2", "rev-vdW-DF2": [2.45, 2.45, -9.0, -4.6, -1.5], "r²SCAN+rVV10": [2.81, 2.81, -12.9, -7.8, -4.3], "optB88-vdW": [2.32, 2.32, -7.6, -3.5, -0.6], "RPBE": [1.97, 1.97, -3.9, -0.4, 2.0], "log10_prefactor": 16.9}, {"step": "2 H* → H2*", "times": "10", "rev-vdW-DF2": [1.08, 1.73, -4.5, -1.4, 0.8], "r²SCAN+rVV10": [1.31, 1.92, -6.5, -3.0, -0.6], "optB88-vdW": [1.08, 1.8, -5.2, -2.0, 0.3], "RPBE": [1.06, 1.8, -5.1, -1.9, 0.3], "bonds_at_the_saddle": "H–H 0.95 Å", "log10_prefactor": 13.8}, {"step": "H2* → H2(g)", "times": "10", "rev-vdW-DF2": [0.06, 0.06, 11.3, 11.2, 11.2], "r²SCAN+rVV10": [0.06, 0.06, 11.4, 11.3, 11.2], "optB88-vdW": [0.08, 0.08, 11.1, 11.1, 11.1], "RPBE": [-0.02, 0.0, 12.2, 12.0, 11.8], "log10_prefactor": 11.8}]}]}, "competing_reactions": {"fastest_steps_of_each_reactant_and_ligand": {"WO2Cl2*": [{"step": "WO2Cl2* + Si* → WO2Cl* + SiCl*", "values": "as above"}, {"step": "WO2Cl2* → WO2Cl* + Cl*", "rev-vdW-DF2": [-0.85, 4.9, 6.3, 7.3], "r²SCAN+rVV10": [-1.03, 0.78, 4.6, 6.1, 7.1], "optB88-vdW": [-0.77, 0.74, 5.0, 6.4, 7.4], "RPBE": [-1.07, 0.47, 7.9, 8.8, 9.4], "bonds_at_the_saddle": "W–Cl 4.03 Å", "log10_prefactor": 13.0}, {"step": "WO2Cl2* → WOCl2* + O*", "rev-vdW-DF2": [0.21, 1.09, 1.3, 3.3, 4.8], "r²SCAN+rVV10": [-0.05, 1.17, 0.5, 2.7, 4.2], "optB88-vdW": [0.29, 1.03, 2.0, 3.9, 5.2], "RPBE": [0.36, 1.17, 0.4, 2.6, 4.1], "bonds_at_the_saddle": "W–O 3.08 Å", "log10_prefactor": 12.9}, {"step": "WO2Cl2* → WO2Cl2(g)", "rev-vdW-DF2": [2.94, 2.94, -12.4, -7.1, -3.4], "r²SCAN+rVV10": [3.32, 3.32, -16.5, -10.5, -6.3], "optB88-vdW": [2.98, 2.98, -12.8, -7.4, -3.7], "RPBE": [1.45, 1.45, 3.5, 6.0, 7.7], "log10_prefactor": 18.8}], "SiH4*": [{"step": "SiH4* → SiH4(g)", "rev-vdW-DF2": [0.23, 0.23, 11.5, 11.7, 11.8], "r²SCAN+rVV10": [0.23, 0.23, 11.5, 11.7, 11.8], "optB88-vdW": [0.28, 0.28, 11.0, 11.3, 11.5], "RPBE": [-0.1, 0.0, 13.0, 13.1, 13.1], "log10_prefactor": 13.7}, {"step": "SiH4* → SiH3* + H*", "values": "as above"}, {"step": "SiH4* + Cl* → SiH3* + HCl*", "rev-vdW-DF2": [0.68, 1.49, -3.5, -0.9, 0.9], "r²SCAN+rVV10": [0.7, 1.55, -4.2, -1.5, 0.5], "optB88-vdW": [0.73, 1.59, -4.6, -1.8, 0.1], "RPBE": [0.65, 1.68, -5.6, -2.6, -0.5], "bonds_at_the_saddle": "Si–H 1.80 Å, H–Cl 1.72 Å", "log10_prefactor": 12.2}], "H2*": [{"step": "H2* → H2(g)", "values": "as above"}, {"step": "H2* → 2 H*", "rev-vdW-DF2": [-1.08, 0.65, 3.4, 4.4, 5.1], "r²SCAN+rVV10": [-1.31, 0.6, 3.8, 4.8, 5.4], "optB88-vdW": [-1.08, 0.72, 2.7, 3.8, 4.6], "RPBE": [-1.06, 0.73, 2.5, 3.7, 4.5], "bonds_at_the_saddle": "H–H 0.95 Å", "log10_prefactor": 10.1}, {"step": "H2* + O* → OH* + H*", "rev-vdW-DF2": [-0.95, 0.72, 2.0, 3.2, 4.1], "r²SCAN+rVV10": [-1.1, 0.71, 2.1, 3.3, 4.2], "optB88-vdW": [-0.89, 0.81, 1.1, 2.5, 3.5], "RPBE": [-1.13, 0.83, 0.9, 2.3, 3.3], "bonds_at_the_saddle": "H–H 0.95 Å, H–O 1.34 Å", "log10_prefactor": 9.6}]}, "the_precursor_alone": {"about": "One dose and purge of the precursor on the clean face at 400 °C, in rev-vdW-DF2's simulation.", "gases_given_off_less_taken_up_per_nm2": {"WO2Cl2(g)": -7.1, "SiCl2(g)": 7.1, "SiCl4(g)": 0.0069}, "left_on_each_nm2": {"O*": 14, "SiO*": 0.38}, "one_of_its_routes": "1/2 WSi2(s) + WO2Cl2(g) → 3/2 W(s) + SiCl2(g) + 2 O*", "steps": [{"step": "WO2Cl2(g) → WO2Cl2*", "values": "as above"}, {"step": "WO2Cl2* → WO2Cl* + Cl*", "values": "as above"}, {"step": "WO2Cl* → WOCl* + O*", "rev-vdW-DF2": [0.05, 1.12, 1.0, 3.1, 4.5], "r²SCAN+rVV10": [-0.05, 1.34, -1.3, 1.2, 2.9], "optB88-vdW": [0.03, 1.1, 1.2, 3.3, 4.7], "RPBE": [0.09, 1.24, -0.3, 2.0, 3.6], "bonds_at_the_saddle": "W–O 2.33 Å", "log10_prefactor": 12.9}, {"step": "WOCl* → WO* + Cl*", "rev-vdW-DF2": [0.09, 0.54, 6.5, 7.5, 8.2], "r²SCAN+rVV10": [0.19, 0.59, 6.0, 7.1, 7.9], "optB88-vdW": [0.1, 0.56, 6.4, 7.4, 8.1], "RPBE": [-0.16, 0.54, 6.6, 7.6, 8.3], "bonds_at_the_saddle": "W–Cl 3.04 Å", "log10_prefactor": 12.3}, {"step": "WO* → W(s) + O*, as at a kink, with no saddle by assumption", "values": "as above"}, {"step": "1/2 WSi2(s) → 1/2 W(s) + Si*", "reaction_energy_eV": {"rev-vdW-DF2": 0.52, "r²SCAN+rVV10": 0.62, "optB88-vdW": 0.48, "RPBE": 0.51}}, {"step": "Cl* + Si* → SiCl*", "rev-vdW-DF2": [0.58, 0.9, 2.6, 4.3, 5.5], "r²SCAN+rVV10": [0.56, 0.95, 2.1, 3.9, 5.1], "optB88-vdW": [0.51, 0.86, 3.1, 4.7, 5.8], "RPBE": [0.59, 0.98, 1.8, 3.6, 4.9], "bonds_at_the_saddle": "Si–Cl 2.27 Å", "log10_prefactor": 12.2}, {"step": "SiCl* + Cl* → SiCl2*", "values": "as above"}, {"step": "SiCl2* → SiCl2(g)", "values": "as above"}]}, "by_thermodynamics": {"about": "Each reactant's most favourable overall reaction by itself or with the film, whatever its rate, among the calculated solids and this network's gases, by rev-vdW-DF2's free energy at 300 °C.", "WO2Cl2": {"reaction": "3/4 WSi2(s) + WO2Cl2(g) → SiO2(s) + 7/4 W(s) + 1/2 SiCl4(g)", "electronic energy, and free energy at 200, 300 and 400 °C with each gas at 1 bar, in eV": {"rev-vdW-DF2": [-3.83, -3.12, -2.98, -2.85], "r²SCAN+rVV10": [-4.46, -3.75, -3.62, -3.48], "optB88-vdW": [-4.1, -3.38, -3.25, -3.11], "RPBE": [-2.79, -2.08, -1.95, -1.81]}, "agreement": "The functionals agree on the sign at 300 °C, where they differ by up to 1.67 eV, or 57% of its mean size."}, "SiH4": {"reaction": "SiH4(g) → Si(s) + 2 H2(g)", "electronic energy, and free energy at 200, 300 and 400 °C with each gas at 1 bar, in eV": {"rev-vdW-DF2": [-0.24, -0.74, -0.84, -0.94], "r²SCAN+rVV10": [-0.18, -0.69, -0.78, -0.88], "optB88-vdW": [-0.2, -0.7, -0.8, -0.9], "RPBE": [0.0, -0.51, -0.6, -0.7]}, "agreement": "The functionals agree on the sign at 300 °C, where they differ by up to 0.24 eV, or 32% of its mean size."}, "H2": "none"}, "decomposition_in_the_gas": {"method": "Single points in Gaussian bases in our DFT code, on PBE0-D3(BJ) structures, for the single steps that a search with the learned potential OrbMol-v2 found likeliest. Saddles have transition-state theory's rates, and bonds that break without one a ceiling, from rejoining at every collision. The rates are for 10 Pa of the vapour in 100 Pa of N2, and are forward ones alone, so less is lost where the products rejoin. Surfaces, chains and routes of several steps aren't counted, and can be far faster. Against 5 measured rates of silanes' and aluminium alkyls' eliminations at high pressure, the rates were off by a mean factor of 18.1 in ωB97M-V, 19.8 in PBE0-D3(BJ) and 86.0 in r²SCAN-D4. As free-energy barriers, in ωB97M-V, 8 differences between them of over 0.2 eV (0.68 on average) were 29% off, and 100% had the right sign. So ωB97M-V missed our pass mark (tenfold, with differences under 50% off and 85% right in sign). No transition metal's rate was checked, nor the slowing at low pressure. These rates aren't in the simulation.", "WO2Cl2": {"fastest_at_400_°C": "WO2Cl2 → WO2Cl + Cl", "log10 of a ceiling on the calculated channels' forward rate per second at 200, 300 and 400 °C": {"ωB97M-V": [-31.6, -23.5, -17.9], "PBE0-D3(BJ)": [-32.3, -24.1, -18.4], "r²SCAN-D4": [-33.5, -25.1, -19.2], "ωB97M(2)": [-32.5, -24.3, -18.6], "CCSD(T)": [-31.6, -23.5, -17.9]}}, "SiH4": {"fastest_at_400_°C": "SiH4 → SiH2 + H2", "doubts": ["This molecule is one of the check's. At 837 °C and high pressure, ωB97M-V's rate for single molecules is 7.4 times too slow."], "log10 of the calculated channels' forward rate per second at 200, 300 and 400 °C": {"ωB97M-V": [-13.9, -9.4, -6.3], "PBE0-D3(BJ)": [-14.8, -10.2, -6.9], "r²SCAN-D4": [-15.2, -10.5, -7.2], "ωB97M(2)": [-14.9, -10.2, -7.0], "CCSD(T)": [-14.4, -9.8, -6.7]}}, "H2": {"fastest_at_400_°C": "H2 → 2 H", "log10 of a ceiling on the calculated channels' forward rate per second at 200, 300 and 400 °C": {"ωB97M-V": [-39.8, -31.6, -25.8], "PBE0-D3(BJ)": [-38.0, -30.1, -24.5], "r²SCAN-D4": [-39.4, -31.3, -25.6], "ωB97M(2)": [-39.8, -31.6, -25.8], "CCSD(T)": [-40.2, -31.9, -26.1]}}}}, "simulated_growth": {"about": "Simulated every 25 °C. Growth is the metal's atoms a nm² in the last cycle, and counts from 0.15. It's unlimited, as in chemical vapour deposition, if it's over 30 or if a dose of the precursor by itself still deposits over a quarter as much after 200 to 1,900 s of it, on the shared steps, which lack any traps or routes that this cycle's add. That deposit may then still be changing, by tenfold or more. What one reactant deposits otherwise is named at about that share, and etching is a net loss of the metal. Such rates assume an endless supply of gas. Self-limited growth needn't be saturated, since the cycle may clear the residues that stop a reactant by itself. A window is where growth is self-limited, the metal's share of the deposit is within 9 at.% of the film's, the precursor doesn't go on depositing with its residues, and no foreign solid is named. One is named only if it's favoured at the end of every dose (in unlimited growth, of the precursor's), among the elements and the incomplete set of compounds, nearly all binary, that were calculated. The face also has to hold over one atom a nm² of each of its foreign elements, even if only in whole ligands, so a solid may be favoured within a window too. Of several, the one that gains most for each of its atoms is named, though another may be more stable. All four functionals put every checked deposition from a halide, a carbonyl or RuO4 too far uphill, by about half of its enthalpy's mean size, so a lack of growth, or etching, may be false even where they agree.", "doubt": "SiO leaves as fast as its vapour pressure in the model allows at 550 to 650 °C in rev-vdW-DF2; 550 to 650 °C in optB88-vdW; 425 to 475 °C in RPBE. That rate is an upper bound, and the pressure can be several powers of ten off, so any etching, onset or end of growth there is unsure. In rev-vdW-DF2 WO2Cl2's dose is over 10,000 times its vapour pressure at 50 °C, so it would probably just condense there. The model doesn't let it, so any growth there may be false. Near or below the simulated amounts of O* and Si*, DFT's layers rebuild the face or react, so their saturation is unsure, and a real face may go on reacting.", "rev-vdW-DF2": {"outcomes": {"50 to 550 °C": "no growth of WSi2, with solid SiO2 favoured", "575 to 625 °C": "self-limited growth, with solid SiO2 favoured", "650 °C": "self-limited growth"}, "°C": [100, 150, 200, 250, 300, 350, 400], "W in a cycle": [0.032, 0, 0.0074, 0, 0, 0, 0], "Si in a cycle": [0, 0, 0.015, 0, 0, 0, 0], "W from the precursor alone": [0, 0, 0, 0, 0, 0, 0], "still_changing_in_the_last_cycle": "100, 200 to 225 and 500 °C", "earlier_cycles_that_did_grow_where_the_last_doesn't,_if_ten_or_more": {"250 °C": 11}, "at_400_°C_where_the_cycles_give_no_growth": {"left_on_each_nm2": {"O*": 16, "Si*": 6.8, "SiO*": 3.3, "H*": 0.21}}}, "r²SCAN+rVV10": {"outcomes": {"50 to 650 °C": "no growth of WSi2, with solid SiO2 favoured"}, "°C": [100, 150, 200, 250, 300, 350, 400], "W in a cycle": [0, 0.008, 0, 0.015, 0, 0, 0], "Si in a cycle": [0, 0.016, 0.024, 0.03, 0, 0, 0], "W from the precursor alone": [0, 0, 0.022, 0, 0, 0, 0], "still_changing_in_the_last_cycle": "150 to 175, 225 and 275 °C", "at_400_°C_where_the_cycles_give_no_growth": {"left_on_each_nm2": {"O*": 16, "SiO*": 4.9, "Si*": 2.5, "H*": 1.1}}}, "optB88-vdW": {"outcomes": {"50 to 550 °C": "no growth of WSi2, with solid SiO2 favoured", "575 to 625 °C": "self-limited growth, with solid SiO2 favoured", "650 °C": "self-limited growth"}, "°C": [100, 150, 200, 250, 300, 350, 400], "W in a cycle": [0.013, 0, 0, 0, 0, 0, 0], "Si in a cycle": [-0.0064, 0, 0.18, 0, 0, 0, 0], "W from the precursor alone": [0, 0.016, 0, 0, 0, 0, 0], "still_changing_in_the_last_cycle": "100 and 200 to 225 °C", "at_400_°C_where_the_cycles_give_no_growth": {"left_on_each_nm2": {"O*": 16, "Si*": 8.0, "SiO*": 2.7, "H*": 0.49}, "most_limiting_step": "None was found within a few cycles, but making WO2Cl* → WO2* + Cl* ten times faster both ways helps later. Over the last 20 of 200 more cycles the mean growth is 3.5e-08 with that haste, and 4.5e-09 without. No other step was followed so long."}}, "RPBE": {"outcomes": {"50 to 400 °C": "no growth of WSi2, with solid SiO2 favoured", "425 °C": "self-limited growth, off the film's composition, with solid SiO2 favoured", "450 to 600 °C": "self-limited growth, off the film's composition", "625 to 650 °C": "self-limited growth, off the film's composition; a dose converts or removes nearly all of the main solid within reach, so the amounts may depend on that assumed depth"}, "°C": [100, 150, 200, 250, 300, 350, 400], "W in a cycle": [0.009, 0, 0, 0, 0, 0.0088, 0.038], "Si in a cycle": [0, -0.0078, 0, 0, 0.029, 0.018, 0.075], "W from the precursor alone": [0, 0.011, 0, 0, 0, 0, 0], "still_changing_in_the_last_cycle": "150 and 350 to 400 °C", "earlier_cycles_that_did_grow_where_the_last_doesn't,_if_ten_or_more": {"175 °C": 13}, "at_400_°C_where_the_cycles_give_no_growth": {"left_on_each_nm2": {"O*": 12, "SiO*": 1.7, "Si*": 1.0, "H*": 0.42}, "most_limiting_step": "SiO* → SiO(g), in the dose and purge of SiH4. Its barrier on the bare face is 1.97 eV. Made ten times faster both ways, it raises the growth a few cycles later from 0.037 to 0.35, the most of 7 tried that pile up no residue. Over the last 20 of 200 more cycles the mean growth is 0.19 with that haste, and 0.036 without. The gas's vapour pressure may be what limits it."}}, "rev-vdW-DF2, if every adsorbate crowds every other": {"50 to 500 °C": "no growth of WSi2, with solid SiO2 favoured", "525 to 600 °C": "no growth of WSi2", "625 °C": "self-limited growth, with solid SiO2 favoured", "650 °C": "self-limited growth"}, "rev-vdW-DF2, if a metal atom can join or leave the film with one halogen, as at a kink": {"50 to 550 °C": "no growth of WSi2, with solid SiO2 favoured", "575 to 625 °C": "self-limited growth, with solid SiO2 favoured", "650 °C": "self-limited growth"}}, "one_simulated_cycle": {"about": "Cycle 23 of rev-vdW-DF2's simulation at 575 °C, on each nm². Only the largest amounts are given.", "doses": [{"dose": "WO2Cl2", "gases_given_off_less_taken_up": {"WO2Cl2(g)": -0.41, "SiCl2(g)": 0.41, "SiO(g)": 0.15}, "left_after_its_purge": {"O*": 14, "Si*": 8.2, "SiO*": 2.5}, "change_in_solids": {"WSi2(s)": 0.41}}, {"dose": "SiH4", "gases_given_off_less_taken_up": {"H2(g)": 4.0, "SiH4(g)": -2.0, "SiO(g)": 0.32}, "left_after_its_purge": {"O*": 14, "Si*": 11, "SiO*": 1.5}, "change_in_solids": {}}, {"dose": "H2", "gases_given_off_less_taken_up": {"SiO(g)": 0.32, "H2(g)": -0.014, "H2O(g)": 0.014}, "left_after_its_purge": {"O*": 14, "Si*": 10, "SiO*": 1.6}, "change_in_solids": {}}]}, "simulated_window_up_to_400_°C": {"rev-vdW-DF2": "none", "r²SCAN+rVV10": "none", "optB88-vdW": "none", "RPBE": "none", "agreement": "No functional has one.", "rev-vdW-DF2, if every adsorbate crowds every other": "none", "rev-vdW-DF2, if a metal atom can join or leave the film with one halogen, as at a kink": "none"}}